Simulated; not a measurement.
{"formula": "Sc4Pd5Pt", "space_group": "C2/m", "property": "Bader charges", "method": {"name": "r²SCAN, with Bader's analysis of the density", "program": "our DFT code", "known_error": "In our tests on over 100 crystals, our DFT code's and VASP's mean charges of an element differed by 0.01 e in the median, and by about 0.3 e at most, in perchlorates, where our DFT code's match a calculation with all the electrons."}, "notes": ["Sites are numbered by element in the order of the structure's list, and are given only where an element's atoms differ by 0.05 e or more.", "A Bader charge is not an oxidation state: in a salt it's usually smaller, and in an alloy it also counts how the atoms share the space.", "Our own script averages the atoms' charges, and gives any maximum of the density on a bond between two like atoms of a non-metal or metalloid to those atoms.", "Electrons between the atoms, as in an electride, count as an atom's unless the density has a maximum there.", "The values leave out spin–orbit coupling."], "values": {"mean_charges_e": {"Sc": 1.63, "Pd": -1.02, "Pt": -1.4}, "charges_of_unlike_sites_e": {"Pd1": -0.56, "Pd2": -1.21, "Pd3": -1.07}, "mean_basin_volumes_Å3": {"Sc": 10.3, "Pd": 21.0, "Pt": 23.6}}, "structure": {"cell": {"a": 14.788, "b": 4.41, "c": 5.604, "beta": 111.67}, "sites": [["Sc", "4i", 0.1943, 0, 0.7787], ["Sc", "4i", 0.4148, 0, 0.6672], ["Pd", "2a", 0, 0, 0], ["Pd", "4i", 0.209, 0, 0.2979], ["Pd", "4i", 0.3879, 0, 0.1257], ["Pt", "2c", 0, 0, 0.5]], "relaxed_in": "r²SCAN", "starting_structure": "a calculated one from the Alexandria database"}, "ground_state": {"method": "r²SCAN", "program": "our DFT code", "energy_above_hull_meV_per_atom": 42, "magnetic_order": "none"}, "run_times": {"this_property": ["Our DFT code, r²SCAN single point with Bader charges (10 atoms, 540 k-points): 22 s on 16 vCPUs (Intel Xeon)."]}}